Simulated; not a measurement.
{"formula": "MgZrZn3", "space_group": "Cmcm", "property": "plasma frequency and Fermi velocity", "method": {"name": "r²SCAN", "program": "The DFT code and BoltzTraP2 26.3.1", "known_error": "In our tests on 28 metals, its plasma frequencies missed the measured ones by 13% in the median and were mostly too high, most of all in the magnets Fe and FeSn, at 1.7 and 2.6 times the measured."}, "notes": ["BoltzTraP2 interpolated the bands from 312 irreducible k-points. The sums over the Fermi surface are at 300 K, without spin–orbit coupling. The plasma frequency is Drude's, unscreened. All electrons are taken to have one mean free path λ, which isn't calculated. Correlations that make electrons heavier are left out."], "structure": {"cell": {"a": 3.186, "b": 25.165, "c": 4.319}, "sites": [["Mg", "4c", 0, 0.2145, 0.25], ["Zr", "4c", 0, 0.9279, 0.25], ["Zn", "4c", 0, 0.3275, 0.25], ["Zn", "4c", 0, 0.5244, 0.25], ["Zn", "4c", 0, 0.6221, 0.25]], "relaxed_in": "r²SCAN", "starting_structure": "a calculated one from the Alexandria database"}, "values": {"plasma_frequency_eV": 3.62, "rms_fermi_velocity_1e5_m_per_s": 4.31, "resistivity_times_mean_free_path_1e-16_ohm_m2": 17.4, "lowest_plasma_frequency_eV": 2.3, "highest_plasma_frequency_eV": 4.73, "resistivity_times_mean_free_path_along_best_axis_1e-16_ohm_m2": 11.2, "resistivity_times_mean_free_path_along_worst_axis_1e-16_ohm_m2": 35.9}, "ground_state": {"method": "r²SCAN", "program": "dft", "energy_above_hull_meV_per_atom": 44, "magnetic_order": "none"}, "notes_on_the_results": {"notes": ["The plasma frequency is 4.73 eV along a, 3.42 along c and 2.30 along b, with a root mean square of 3.62. On their own k-mesh, these sums have 0.47 states per eV and atom at the Fermi level.", "The resistivity times λ is 11.2 × 10⁻¹⁶ Ω m² along a, 17.9 along c and 35.9 along b, with a harmonic mean of 17.4."]}, "run_times": {"this_property": ["r²SCAN single point with band energies, 3 runs (10 atoms, 405 k-points): from 10 s (bands at 112 k-points) to 22 s (bands at 320 k-points) on 16 vCPUs (AMD EPYC), summing to 43 s.", "BoltzTraP2, band interpolation and Boltzmann transport, 2 runs (10 atoms): 5 s (7 bands, 112 irreducible k-points) and 6 s (8 bands, 312 irreducible k-points) on 4 vCPUs (AMD EPYC).", "Together these used 12 vCPU-minutes."]}}